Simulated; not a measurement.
{"formula": "BaGa4Se7", "space_group": "Pc", "property": "relaxed structure and ground state", "method": {"name": "SCAN", "program": "VASP 6.6.1", "in_general": "The crystal is relaxed with density functional theory in VASP, a plane-wave PAW code, using SCAN, a meta-GGA functional, with spin. DFT starts from a learned potential's guess (PET-MAD or PET-OMat) where that lies near the starting structure, and from the starting structure too where the guess goes far. A few collinear magnetic orders are tried wherever a moment survives, and the relaxation keeps the starting symmetry unless such an order lowers it. All this is at 0 K, for perfectly ordered crystals, without zero-point energy, spin–orbit coupling, a Hubbard U or long-range dispersion forces. VASP gives the energies, forces and stresses, and our own optimiser moves the atoms and the cell, with the stress corrected for the finite cutoff."}, "values": {"volume_Å3_per_atom": 26.77, "density_g_per_cm3": 5.01, "formation_energy_eV_per_atom": -0.967, "band_gap_eV": 2.0, "least_direct_gap_eV": 2.0, "magnetic_order": "none"}, "structure": {"cell": {"a": 7.676, "b": 6.574, "c": 14.846, "beta": 120.97}, "sites": [["Ba", "2a", 0, 0.141, 0], ["Ga", "2a", 0.0764, 0.3477, 0.3204], ["Ga", "2a", 0.3294, 0.1323, 0.8232], ["Ga", "2a", 0.5556, 0.3406, 0.3038], ["Ga", "2a", 0.5682, 0.4825, 0.0456], ["Se", "2a", 0.2396, 0.4036, 0.504], ["Se", "2a", 0.2368, 0.4744, 0.7382], ["Se", "2a", 0.4634, 0.0151, 0.2236], ["Se", "2a", 0.5651, 0.1291, 0.0078], ["Se", "2a", 0.748, 0.4714, 0.7398], ["Se", "2a", 0.7798, 0.3584, 0.4894], ["Se", "2a", 1.0005, -0.0007, 0.772]], "relaxed_in": "SCAN", "starting_structure": "a measured one from the Crystallography Open Database", "before_relaxation": {"space_group": "Pc", "cell": {"a": 7.625, "b": 6.511, "c": 14.702, "beta": 121.24}, "sites": [["Ba", "2a", 0, 0.1465, 0], ["Ga", "2a", 0.0712, 0.3417, 0.3184], ["Ga", "2a", 0.3265, 0.1368, 0.8212], ["Ga", "2a", 0.5567, 0.3341, 0.3055], ["Ga", "2a", 0.5639, 0.4928, 0.0464], ["Se", "2a", 0.2354, 0.3901, 0.5042], ["Se", "2a", 0.2345, 0.4822, 0.7367], ["Se", "2a", 0.4666, 0.008, 0.2231], ["Se", "2a", 0.558, 0.1367, 0.0075], ["Se", "2a", 0.747, 0.4693, 0.7423], ["Se", "2a", 0.7815, 0.3494, 0.4932], ["Se", "2a", 0.9936, 0.0052, 0.7657]]}}, "measured": ["Measured at 93 K: a = 7.625 Å, b = 6.511 Å, c = 14.702 Å and β = 121.24° (Yao et al., Inorganic Chemistry, 2010; COD 4316718). The relaxed volume is 2.9% larger. In the measured cell, the relaxed fractional coordinates put every atom within 0.09 Å of its measured place."], "notes_on_the_results": {"notes": ["Relaxed BaGa₄Se₇: space group Pc, 24 atoms in the primitive cell, 26.77 Å³ per atom, 5.01 g/cm³", "Neighbours: Ba has 12 Se at 3.40 to 4.28 Å [BaSe₁₂ anticuboctahedron; 1 more Se at 5.06 Å]. Ga1, Ga2, Ga3 and Ga4 have 4 Se at 2.37 to 2.50 Å [GaSe₄ tetrahedron, angles 98 to 126°]. Se1, Se3 and Se7 have 2 Ga at 2.37 to 2.40 Å (100 to 102° apart) and 2 Ba (1 at 3.49 to 3.51 and 1 at 4.01 to 4.18 Å). Se2 and Se5 have 3 Ga at 2.43 to 2.50 Å and 1 Ba at 3.95 to 3.96 Å. Se4 has 2 Ga at 2.38 and 2.39 Å (100° apart) and 1 Ba at 3.40 Å. Se6 has 2 Ga at 2.38 and 2.41 Å (102° apart) and 2 Ba at 3.66 and 3.67 Å. The shortest Ga–Ga distance is 3.64 Å.", "Formation energy: −0.967 eV per atom, from bcc Ba (space group Im-3m), α-Ga (space group Cmce) and trigonal Se (space group P3_121).", "Magnetism: no moments survive from a start with parallel spins.", "Band gap (SCAN): 2.00 eV, direct, at Γ."]}, "run_times": {"this_calculation": ["The learned potential PET-MAD, first guess at the structure, which DFT may not use (24 atoms): 13 s on 4 vCPUs (AMD EPYC).", "VASP, SCAN single point, 2 runs (24 atoms): 65 min (8 k-points, spin-polarised, light settings) and 2.0 h (36 k-points) on 16 vCPUs.", "The learned potential PET-OMat, finite-difference Hessian to precondition DFT's relaxation (24 atoms): 15 s on 4 vCPUs (AMD EPYC).", "VASP, SCAN relaxation (24 atoms, 8 k-points, 19 steps): 2.0 h on 16 vCPUs (AMD EPYC).", "VASP, SCAN single point with band energies (24 atoms, 18 k-points, bands at 71 k-points): 2.1 h on 16 vCPUs (AMD EPYC).", "Together these used 113 vCPU-hours."]}}